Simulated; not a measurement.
{"formula": "Sc5Co2Te", "space_group": "I4/mcm", "property": "magnetic ground state among collinear orders", "method": {"name": "r²SCAN", "program": "dft", "known_error": "On metals of V to Ni other than oxides and halides in our tests, it told rightly whether a magnet has a net moment or is an antiferromagnet in 82 of 96, made strong magnets' net moments 14% too large on average, and gave moments to 13 of 22 that have no magnetic order. Its competing phases and elements may have used any of our builds. Put on one zero, their energies agreed within 0.13 meV per atom in nine of ten, but about one magnetic run in fifty ended in another state."}, "notes": ["The moments are spins alone, and a site's is that within a sphere whose radius is about 0.4 of its atom's shortest bond.", "A label such as Sc1 counts that element's sites, in the structure's order.", "The values with spin–orbit coupling rest on a further run, with no atom moved and the spins started along c. All the others leave it out.", "Moments that are too large can reverse the polarisation's sign, as they do in iron.", "In our tests r²SCAN made most magnetic metals' net moments too large, a few by over half. A weak moment can be several times too large, and even a large one may not be real."], "caution": "Some of these results are doubtful; see the notes after them.", "values": {"magnetic_order": "ferromagnetic", "kind_of_order_is_decided_in_this_method": false, "net_moment_μB_per_formula_unit": 1.05, "magnetisation_T": 0.077, "site_moments_μB": {"Sc1": -0.12, "Sc2": -0.04, "Co": 0.77}, "spin_polarisation_at_fermi_level_percent": -5, "with_spin_orbit": {"sizes_of_spin_moments_μB": {"Co": 0.71}, "net_spin_moment_μB_per_formula_unit": 1.11}, "without_it_on_the_same_k_points": {"sizes_of_spin_moments_μB": {"Co": 0.72}, "net_spin_moment_μB_per_formula_unit": 1.13}, "list_of_orders": [{"order": "parallel spins", "energy_meV_per_magnetic_atom": 0}, {"order": "spins opposed in none of the Co–Co pairs at 2.70 Å, none at 3.77 Å and all at 7.00 Å", "energy_meV_per_magnetic_atom": 4.9}, {"order": "spins opposed in none of the Co–Co pairs at 2.70 Å, half at 3.77 Å and all at 7.00 Å", "energy_meV_per_magnetic_atom": 15.3}, {"order": "spins opposed in none of the Co–Co pairs at 2.70 Å, half at 3.77 Å and none at 7.00 Å", "energy_meV_per_magnetic_atom": 16.4}, {"order": "spins opposed in all of the Co–Co pairs at 2.70 Å, half at 3.77 Å and half at 7.00 Å (0.6 μB on Co)", "energy_meV_per_magnetic_atom": 19.5}]}, "structure": {"cell": {"a": 6.878, "c": 13.478}, "sites": [["Sc", "4c", 0, 0, 0], ["Sc", "16l", 0.157, 0.657, 0.1318], ["Co", "8h", 0.3614, 0.8614, 0], ["Te", "4a", 0, 0, 0.25]], "relaxed_in": "r²SCAN", "starting_structure": "a calculated one from the Alexandria database"}, "ground_state": {"method": "r²SCAN", "program": "dft", "energy_above_hull_meV_per_atom": 52}, "notes_on_the_results": {"notes": ["By their coarse meshes of k-points, the list's energies can be several meV off.", "The polarisation is averaged over about 0.1 eV, and is negative since it favours the minority spin.", "The magnetic order is undecided, since the lowest states are too close to rank with confidence. One of them has opposed spins and no net moment, and the values are for another.", "No state is clearly lower than this one, of those found from 11 collinear starts. The list's distances and energies, per Co, are from rougher runs with fewer k-points, on the structure relaxed from parallel spins. With the two compared states relaxed and with the full k-points, the best other state lies 0.2 meV per Co lower. That is so slight that parallel spins are shown by convention. The list leaves out further states, from +19.4 up."]}}